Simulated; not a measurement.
{"material": "Pd₂As on β-Ga₂O₃(100)", "family": "contacts to zinc oxide and gallium oxide", "design": {"semiconductor": "beta-Ga2O3", "face": "(100)", "contact": "Pd2As"}, "name": "Pd₂As on β-Ga₂O₃(100)", "semiconductor": "beta-Ga2O3", "semiconductor_face": "(100)", "contact": "Pd2As", "contact_structure": "relaxed from COD 9012381", "contact_space_group": "Cmc2_1", "spin": "none, so any magnetic order is left out", "terminating_element": null, "segregated_element": null, "method": "Periodic cells of alternating semiconductor and contact, each with two interfaces and its own orientation of the contact, which takes the strain. The learned potential PET-MAD chose each cell's endings and arrangement. The DFT code then relaxed all but the semiconductor's middle in r²SCAN (PAW, 480 eV). A barrier joins r²SCAN's Fermi level to the bulk's HSE06 band edges through the electrostatic potential in that middle. It and the interface energy are means of the cell's two interfaces. The interface energy is against the bulk semiconductor and the strained contact, whose strain energy is the learned potential's, at the chemical potentials given, which are in the middle of any range that is left free, and against the pure element for any added atoms. That with no reservoir has each cell at the potentials that favour it least, of those that the two crystals allow. A relaxation has settled once its forces are under 0.12 eV/Å and the next step promises under 0.03 eV, or once they are under 0.35 eV/Å and two steps have gained under 0.03 eV.", "check_against_measurements": {"summary": "This method failed its comparison with measurements on such contacts. Against published electron barriers of 28 contacts on ZnO and β-Ga₂O₃, it was 0.57 eV off (root mean square), and 0.28 eV too low on average. The difference between two contacts was 0.75 eV off, which is worse than the 0.25 eV of predicting none, as it makes barriers vary with the metal far more than measured ones do. Compounds and interface energies are unchecked. That comparison came before the search was made to favour stoichiometric faces, and a rerun of most of its cases was still worse than predicting none. The calculated gaps of ZnO and β-Ga₂O₃ are only 2.50 and 4.19 eV, against a measured 3.35 (as quoted in Allen's thesis, University of Canterbury, 2008) and 4.88 (as quoted by Mock et al., Physical Review B 96, 245205, 2017), so hole barriers are probably too low. So these values are this method's, and aren't known to be a real contact's.", "properties": {}}, "notes": ["arsenic's chemical potential is against its layers as r²SCAN relaxed them, which lie much further apart than in grey arsenic", "every interface is clean and at 0 K; the search lets the outer 3 to 4 Å of each crystal mix, which for a reactive metal can take up most or all of the contact, as that may be only 11 Å thick", "the search is short and can miss the lowest arrangement, and the barriers have no image lowering or band bending", "the k-mesh is shifted to leave out the zone's centre, so states at a band's very edge aren't sampled; a negative barrier means that the Fermi level lies in the band, and its size is rough", "in choosing the cells, any more or less O than a stoichiometric face has was priced at whichever end of the semiconductor's range of chemical potentials favours it least"], "caution": "Some of these results are doubtful; see the notes after them.", "electron_barrier_eV": 0.77, "hole_barrier_eV": 3.41, "hse06_band_gap_eV": 4.19, "interface_energy_J_per_m2": 1.49, "interface_energy_with_no_reservoir_J_per_m2": 1.62, "values_are": "means over the cells", "cells_without_a_result": 0, "barrier_standard_error_eV": 0.19, "barrier_standard_error_is": "from the 0.27 eV by which such a contact's cells usually scatter", "chemical_potentials_against_the_elements_eV": {"Ga": -2.61, "O": -1.74, "Pd": -0.28, "As": -0.57}, "cells": [{"contact_face": "(021)", "contact_strains_percent": [2.7, -5.2], "area_angstrom2": 70.6, "formula": "As24Ga64O96Pd44", "electron_barrier_eV": 0.72, "hole_barrier_eV": 3.47, "interface_energy_J_per_m2": 1.49, "k_mesh": [4, 4, 1], "largest_force_eV_per_angstrom": 0.087, "relaxation_settled": true, "thickest_mixed_layer_angstrom": 0.0, "contact_atoms": 68, "contact_atoms_over_3.6_angstrom_from_the_semiconductors": 52, "structure_from_the_learned_potential": {"lattice_angstrom": [[3.038, 5.808, 0.0], [-9.115, 5.808, 0.0], [3.788, -3.976, 40.486]], "species": ["Pd", "As", "Pd", "As", "Pd", "Pd", "Pd", "Pd", "As", "As", "Pd", "Pd", "Pd", "As", "Pd", "As", "O", "O", "O", "O", "O", "O", "O", "O", "Ga", "Ga", "Ga", "Ga", "Ga", "Ga", "Ga", "Ga", "O", "O", "O", "O", "O", "O", "O", "O", "Ga", "Ga", "Ga", "Ga", "Ga", "Ga", "Ga", "Ga", "O", "O", "O", "O", "O", "O", "O", "O", "O", "O", "O", "O", "O", "O", "O", "O", "Ga", "Ga", "Ga", "Ga", "Ga", "Ga", "Ga", "Ga", "O", "O", "O", "O", "O", "O", "O", "O", "Ga", "Ga", "Ga", "Ga", "Ga", "Ga", "Ga", "Ga", "O", "O", "O", "O", "O", "O", "O", "O", "O", "O", "O", "O", "O", "O", "O", "O", "Ga", "Ga", "Ga", "Ga", "Ga", "Ga", "Ga", "Ga", "O", "O", "O", "O", "O", "O", "O", "O", "Ga", "Ga", "Ga", "Ga", "Ga", "Ga", "Ga", "Ga", "O", "O", "O", "O", "O", "O", "O", "O", "O", "O", "O", "O", "O", "O", "O", "O", "Ga", "Ga", "Ga", "Ga", "Ga", "Ga", "Ga", "Ga", "O", "O", "O", "O", "O", "O", "O", "O", "Ga", "Ga", "Ga", "Ga", "Ga", "Ga", "Ga", "Ga", "O", "O", "O", "O", "O", "O", "O", "O", "Pd", "Pd", "As", "As", "Pd", "Pd", "As", "As", "Pd", "Pd", "Pd", "Pd", "As", "As", "Pd", "Pd", "Pd", "Pd", "As", "As", "Pd", "Pd", "Pd", "Pd", "As", "As", "Pd", "Pd", "Pd", "Pd", "As", "As", "Pd", "Pd", "Pd", "Pd", "As", "As", "Pd", "Pd", "Pd", "Pd", "As", "As", "Pd", "Pd", "Pd", "Pd", "As", "As", "Pd", "Pd"], "cartesian_positions_angstrom": [[-6.386, 5.919, -15.889], [-2.368, 7.662, -15.518], [-4.762, 8.912, -15.7], [-3.536, 4.569, -15.329], [-0.856, 5.301, -15.441], [-2.472, 2.244, -15.293], [1.76, 4.008, -14.911], [0.113, 0.734, -14.77], [-0.401, 3.099, -14.105], [0.87, 6.083, -13.81], [-4.189, 6.624, -14.167], [-5.548, 3.924, -14.123], [-1.412, 7.18, -13.378], [-6.824, 6.216, -13.508], [-2.392, 4.361, -13.248], [-5.872, 8.488, -13.459], [-1.502, 7.447, -11.071], [-1.54, 4.232, -11.037], [-1.519, 1.698, -10.987], [1.484, 4.22, -10.975], [-4.556, 4.181, -10.983], [-4.5, 7.466, -10.977], [-7.618, 7.482, -10.954], [-4.532, 10.026, -10.922], [-6.072, 8.771, -10.806], [-3.04, 2.923, -10.734], [0.013, 2.929, -10.723], [-3.056, 8.765, -10.715], [-1.52, 5.845, -10.071], [1.517, 5.854, -10.08], [-4.546, 5.838, -10.077], [-7.591, 5.856, -10.038], [-0.01, 5.879, -9.038], [-3.025, 5.842, -9.032], [-0.013, 0.073, -9.024], [-6.054, 5.857, -9.023], [-6.077, 8.716, -8.881], [-3.041, 2.91, -8.849], [-0.017, 2.941, -8.84], [-3.016, 8.691, -8.836], [-4.565, 8.746, -7.832], [1.528, 2.942, -7.829], [-1.526, 2.942, -7.793], [-4.55, 2.947, -7.786], [0.0, 5.755, -7.052], [-6.076, 11.566, -7.056], [-3.037, 5.768, -7.049], [-6.075, 5.763, -7.054], [-4.555, 10.366, -6.997], [1.519, 4.558, -6.985], [-4.55, 4.565, -6.965], [-1.523, 4.562, -6.969], [-7.594, 7.154, -6.891], [-4.554, 7.154, -6.886], [-1.525, 1.341, -6.879], [-1.513, 7.149, -6.877], [-3.039, 5.967, -5.054], [0.002, 5.964, -5.056], [-6.078, 5.965, -5.06], [0.002, 0.155, -5.062], [-3.038, 8.578, -4.931], [-3.038, 2.77, -4.931], [-6.076, 8.578, -4.931], [0.0, 2.77, -4.931], [-1.519, 7.369, -4.864], [-1.519, 1.561, -4.864], [-4.557, 7.369, -4.864], [-7.596, 7.369, -4.864], [-3.038, 4.38, -4.054], [0.0, 4.38, -4.054], [-6.076, 4.38, -4.054], [-6.076, 10.188, -4.054], [-1.519, 4.423, -3.02], [1.519, 4.423, -3.02], [-4.557, 4.423, -3.02], [-4.557, 10.231, -3.02], [-1.519, 7.234, -2.931], [-1.519, 1.426, -2.931], [-4.557, 7.234, -2.931], [-7.596, 7.234, -2.931], [0.0, 7.276, -1.897], [0.0, 1.469, -1.897], [-3.038, 7.276, -1.897], [-6.076, 7.276, -1.897], [-1.519, 4.288, -1.087], [1.519, 4.288, -1.087], [-4.557, 4.288, -1.087], [-4.557, 10.096, -1.087], [0.0, 3.079, -1.02], [-6.076, 8.886, -1.02], [-3.038, 3.079, -1.02], [-3.038, 8.886, -1.02], [0.0, 5.69, -0.913], [-6.076, 11.498, -0.913], [-3.038, 5.69, -0.913], [-6.076, 5.69, -0.913], [-1.519, 4.504, 0.913], [1.519, 4.504, 0.913], [-4.557, 4.504, 0.913], [-4.557, 10.312, 0.913], [-1.519, 7.116, 1.02], [-1.519, 1.308, 1.02], [-4.557, 7.116, 1.02], [-7.596, 7.116, 1.02], [0.0, 5.907, 1.087], [0.0, 0.099, 1.087], [-3.038, 5.907, 1.087], [-6.076, 5.907, 1.087], [-1.519, 2.918, 1.897], [1.519, 2.918, 1.897], [-4.557, 2.918, 1.897], [-4.557, 8.726, 1.897], [0.0, 2.961, 2.931], [-6.076, 8.769, 2.931], [-3.038, 2.961, 2.931], [-3.038, 8.769, 2.931], [0.0, 5.772, 3.02], [-6.076, 11.58, 3.02], [-3.038, 5.772, 3.02], [-6.076, 5.772, 3.02], [1.519, 5.814, 4.054], [-7.596, 5.814, 4.054], [-1.519, 5.814, 4.054], [-4.557, 5.814, 4.054], [0.0, 2.826, 4.864], [-6.076, 8.634, 4.864], [-3.038, 2.826, 4.864], [-3.038, 8.634, 4.864], [-7.596, 7.424, 4.931], [-4.557, 7.424, 4.931], [-1.519, 1.616, 4.931], [-1.519, 7.424, 4.931], [1.517, 4.231, 5.062], [-4.558, 10.039, 5.059], [-1.52, 4.23, 5.06], [-4.554, 4.228, 5.056], [-6.066, 8.851, 6.882], [-3.038, 8.851, 6.881], [-0.005, 3.045, 6.889], [-3.042, 3.039, 6.89], [-6.072, 5.629, 6.97], [-3.042, 5.629, 6.974], [-6.078, 11.444, 6.982], [-0.004, 5.631, 6.999], [1.521, 4.434, 7.052], [-1.524, 4.431, 7.05], [-4.56, 4.428, 7.052], [-4.558, 10.246, 7.057], [-6.063, 7.248, 7.797], [-3.042, 7.251, 7.795], [-0.005, 1.446, 7.817], [0.003, 7.252, 7.826], [-7.582, 7.272, 8.825], [-4.549, 7.256, 8.856], [-1.535, 7.282, 8.848], [-1.52, 1.496, 8.871], [1.538, 4.331, 9.018], [-4.547, 10.118, 9.034], [-1.544, 4.342, 9.034], [-4.568, 4.338, 9.04], [0.005, 4.345, 10.031], [-6.067, 10.146, 10.076], [-3.054, 4.359, 10.071], [-6.081, 4.343, 10.097], [-7.58, 7.252, 10.709], [-4.587, 7.278, 10.746], [-1.538, 7.252, 10.729], [-1.483, 1.423, 10.779], [-0.007, 6.005, 10.909], [0.032, 2.713, 10.938], [0.046, 0.167, 10.974], [-6.063, 5.987, 10.996], [-6.084, 8.518, 11.006], [-3.058, 8.499, 11.008], [-3.102, 2.75, 11.025], [-3.032, 5.952, 11.085], [-3.762, 2.8, 13.266], [-2.687, 5.527, 13.391], [-0.325, 4.58, 13.428], [-1.535, 1.616, 13.489], [2.016, 5.181, 14.265], [0.679, 2.499, 14.312], [-4.763, 10.138, 14.314], [-6.18, 7.273, 14.3], [-3.693, 7.926, 14.354], [-5.383, 4.924, 14.226], [-0.301, 6.426, 15.079], [-1.766, 3.431, 15.203], [-1.439, 8.69, 15.557], [-2.865, 5.78, 15.755], [-8.013, 6.191, 16.032], [-6.376, 9.08, 16.13], [-5.144, 6.648, 16.537], [-3.611, 9.652, 16.617], [-0.045, 2.616, 16.872], [1.481, 5.502, 16.759], [-1.008, 4.952, 17.43], [-2.576, 1.91, 17.476], [-2.446, 7.347, 17.754], [-3.916, 4.359, 17.589], [-5.25, 8.689, 18.376], [-6.848, 5.814, 18.284], [1.429, 3.749, 18.578], [-0.169, 0.761, 18.571], [-4.72, 6.538, 19.408], [-3.101, 9.559, 19.434], [-2.362, 5.416, 19.542], [-3.824, 2.586, 19.55], [-1.14, 3.149, 19.698], [0.276, 6.024, 19.762], [-7.273, 7.37, 20.434], [-5.675, 10.323, 20.439], [0.979, 3.924, 21.119], [-0.568, 1.024, 21.146], [-2.505, 7.363, 21.128], [-4.087, 4.572, 21.276], [-1.246, 4.925, 21.918], [-2.758, 2.135, 21.813], [-5.464, 6.645, 22.036], [-3.796, 9.589, 21.903], [-6.456, 8.899, 22.805], [-7.908, 5.916, 22.876], [1.384, 5.567, 23.136], [-0.164, 2.56, 23.207], [-1.556, 6.935, 23.487], [-3.016, 4.075, 23.534], [-3.912, 7.81, 23.541], [-5.455, 4.756, 23.733]]}, "structure_relaxed_in_r2scan": {"lattice_angstrom": [[3.038, 5.808, 0.0], [-9.115, 5.808, 0.0], [3.72, -3.916, 40.564]], "species": ["Pd", "As", "Pd", "As", "Pd", "Pd", "Pd", "Pd", "As", "As", "Pd", "Pd", "Pd", "As", "Pd", "As", "O", "O", "O", "O", "O", "O", "O", "O", "Ga", "Ga", "Ga", "Ga", "Ga", "Ga", "Ga", "Ga", "O", "O", "O", "O", "O", "O", "O", "O", "Ga", "Ga", "Ga", "Ga", "Ga", "Ga", "Ga", "Ga", "O", "O", "O", "O", "O", "O", "O", "O", "O", "O", "O", "O", "O", "O", "O", "O", "Ga", "Ga", "Ga", "Ga", "Ga", "Ga", "Ga", "Ga", "O", "O", "O", "O", "O", "O", "O", "O", "Ga", "Ga", "Ga", "Ga", "Ga", "Ga", "Ga", "Ga", "O", "O", "O", "O", "O", "O", "O", "O", "O", "O", "O", "O", "O", "O", "O", "O", "Ga", "Ga", "Ga", "Ga", "Ga", "Ga", "Ga", "Ga", "O", "O", "O", "O", "O", "O", "O", "O", "Ga", "Ga", "Ga", "Ga", "Ga", "Ga", "Ga", "Ga", "O", "O", "O", "O", "O", "O", "O", "O", "O", "O", "O", "O", "O", "O", "O", "O", "Ga", "Ga", "Ga", "Ga", "Ga", "Ga", "Ga", "Ga", "O", "O", "O", "O", "O", "O", "O", "O", "Ga", "Ga", "Ga", "Ga", "Ga", "Ga", "Ga", "Ga", "O", "O", "O", "O", "O", "O", "O", "O", "Pd", "Pd", "As", "As", "Pd", "Pd", "As", "As", "Pd", "Pd", "Pd", "Pd", "As", "As", "Pd", "Pd", "Pd", "Pd", "As", "As", "Pd", "Pd", "Pd", "Pd", "As", "As", "Pd", "Pd", "Pd", "Pd", "As", "As", "Pd", "Pd", "Pd", "Pd", "As", "As", "Pd", "Pd", "Pd", "Pd", "As", "As", "Pd", "Pd", "Pd", "Pd", "As", "As", "Pd", "Pd"], "cartesian_positions_angstrom": [[-6.408, 5.889, -15.932], [-2.327, 7.588, -15.515], [-4.818, 8.858, -15.756], [-3.665, 4.54, -15.405], [-0.805, 5.282, -15.441], [-2.409, 2.248, -15.345], [1.763, 4.019, -14.885], [0.096, 0.764, -14.835], [-0.434, 3.127, -14.102], [0.872, 6.102, -13.826], [-4.22, 6.616, -14.159], [-5.658, 3.911, -14.108], [-1.36, 7.17, -13.38], [-6.871, 6.219, -13.568], [-2.469, 4.342, -13.335], [-5.856, 8.469, -13.476], [-1.503, 7.454, -11.027], [-1.547, 4.235, -11.013], [-1.519, 1.699, -10.94], [1.482, 4.224, -10.932], [-4.556, 4.183, -10.93], [-4.494, 7.466, -10.935], [-7.624, 7.492, -10.907], [-4.526, 10.025, -10.887], [-6.072, 8.771, -10.822], [-3.036, 2.93, -10.73], [0.008, 2.938, -10.722], [-3.048, 8.761, -10.704], [-1.521, 5.844, -10.058], [1.515, 5.857, -10.057], [-4.546, 5.84, -10.054], [-7.592, 5.859, -10.027], [-0.013, 5.876, -9.008], [-3.024, 5.845, -9.0], [-0.012, 0.069, -8.996], [-6.058, 5.861, -8.995], [-6.075, 8.724, -8.875], [-3.04, 2.914, -8.829], [-0.019, 2.947, -8.825], [-3.016, 8.697, -8.813], [-4.568, 8.75, -7.834], [1.529, 2.944, -7.839], [-1.525, 2.944, -7.791], [-4.548, 2.949, -7.782], [0.002, 5.752, -7.048], [-6.076, 11.564, -7.052], [-3.037, 5.767, -7.044], [-6.076, 5.762, -7.049], [-4.556, 10.363, -6.971], [1.52, 4.553, -6.964], [-4.552, 4.563, -6.939], [-1.523, 4.559, -6.94], [-7.594, 7.157, -6.875], [-4.557, 7.156, -6.869], [-1.524, 1.341, -6.862], [-1.513, 7.148, -6.858], [-3.04, 5.974, -5.034], [0.003, 5.969, -5.037], [-6.08, 5.971, -5.04], [0.003, 0.161, -5.042], [-3.038, 8.578, -4.931], [-3.038, 2.77, -4.931], [-6.076, 8.578, -4.931], [0.0, 2.77, -4.931], [-1.519, 7.369, -4.864], [-1.519, 1.561, -4.864], [-4.557, 7.369, -4.864], [-7.596, 7.369, -4.864], [-3.038, 4.38, -4.054], [0.0, 4.38, -4.054], [-6.076, 4.38, -4.054], [-6.076, 10.188, -4.054], [-1.519, 4.423, -3.02], [1.519, 4.423, -3.02], [-4.557, 4.423, -3.02], [-4.557, 10.231, -3.02], [-1.519, 7.234, -2.931], [-1.519, 1.426, -2.931], [-4.557, 7.234, -2.931], [-7.596, 7.234, -2.931], [0.0, 7.276, -1.897], [0.0, 1.469, -1.897], [-3.038, 7.276, -1.897], [-6.076, 7.276, -1.897], [-1.519, 4.288, -1.087], [1.519, 4.288, -1.087], [-4.557, 4.288, -1.087], [-4.557, 10.096, -1.087], [0.0, 3.079, -1.02], [-6.076, 8.886, -1.02], [-3.038, 3.079, -1.02], [-3.038, 8.886, -1.02], [0.0, 5.69, -0.913], [-6.076, 11.498, -0.913], [-3.038, 5.69, -0.913], [-6.076, 5.69, -0.913], [-1.519, 4.504, 0.913], [1.519, 4.504, 0.913], [-4.557, 4.504, 0.913], [-4.557, 10.312, 0.913], [-1.519, 7.116, 1.02], [-1.519, 1.308, 1.02], [-4.557, 7.116, 1.02], [-7.596, 7.116, 1.02], [0.0, 5.907, 1.087], [0.0, 0.099, 1.087], [-3.038, 5.907, 1.087], [-6.076, 5.907, 1.087], [-1.519, 2.918, 1.897], [1.519, 2.918, 1.897], [-4.557, 2.918, 1.897], [-4.557, 8.726, 1.897], [0.0, 2.961, 2.931], [-6.076, 8.769, 2.931], [-3.038, 2.961, 2.931], [-3.038, 8.769, 2.931], [0.0, 5.772, 3.02], [-6.076, 11.58, 3.02], [-3.038, 5.772, 3.02], [-6.076, 5.772, 3.02], [1.519, 5.814, 4.054], [-7.596, 5.814, 4.054], [-1.519, 5.814, 4.054], [-4.557, 5.814, 4.054], [0.0, 2.826, 4.864], [-6.076, 8.634, 4.864], [-3.038, 2.826, 4.864], [-3.038, 8.634, 4.864], [-7.596, 7.424, 4.931], [-4.557, 7.424, 4.931], [-1.519, 1.616, 4.931], [-1.519, 7.424, 4.931], [1.513, 4.226, 5.042], [-4.561, 10.034, 5.037], [-1.519, 4.224, 5.039], [-4.554, 4.221, 5.034], [-6.071, 8.858, 6.858], [-3.039, 8.856, 6.858], [-0.011, 3.049, 6.873], [-3.042, 3.039, 6.874], [-6.073, 5.634, 6.93], [-3.042, 5.635, 6.941], [-6.086, 11.458, 6.955], [-0.006, 5.643, 6.976], [1.517, 4.443, 7.047], [-1.525, 4.435, 7.049], [-4.559, 4.432, 7.045], [-4.563, 10.257, 7.047], [-6.067, 7.248, 7.779], [-3.043, 7.253, 7.783], [-0.022, 1.45, 7.829], [0.002, 7.254, 7.84], [-7.583, 7.274, 8.793], [-4.553, 7.26, 8.82], [-1.543, 7.292, 8.831], [-1.529, 1.505, 8.879], [1.531, 4.348, 8.99], [-4.552, 10.13, 8.994], [-1.552, 4.351, 9.01], [-4.569, 4.348, 9.003], [-0.0, 4.363, 10.018], [-6.07, 10.156, 10.054], [-3.063, 4.374, 10.059], [-6.086, 4.35, 10.066], [-7.582, 7.259, 10.685], [-4.588, 7.281, 10.723], [-1.546, 7.269, 10.726], [-1.486, 1.447, 10.819], [-0.023, 6.028, 10.862], [0.046, 2.721, 10.878], [0.047, 0.177, 10.922], [-6.067, 5.996, 10.936], [-6.083, 8.521, 10.946], [-3.069, 8.509, 10.95], [-3.128, 2.775, 11.012], [-3.05, 5.974, 11.047], [-3.76, 2.834, 13.28], [-2.666, 5.5, 13.417], [-0.327, 4.512, 13.375], [-1.535, 1.631, 13.487], [1.993, 5.153, 14.179], [0.653, 2.504, 14.441], [-4.785, 10.072, 14.039], [-6.199, 7.238, 14.262], [-3.712, 7.915, 14.373], [-5.449, 4.885, 14.268], [-0.308, 6.377, 15.029], [-1.807, 3.483, 15.245], [-1.282, 8.689, 15.612], [-2.747, 5.865, 15.805], [-7.947, 5.996, 15.85], [-6.185, 9.13, 15.998], [-5.089, 6.615, 16.541], [-3.394, 9.552, 16.672], [-0.125, 2.64, 16.906], [1.577, 5.434, 16.688], [-0.907, 4.989, 17.483], [-2.653, 1.851, 17.479], [-2.542, 7.202, 18.037], [-3.804, 4.422, 17.824], [-5.176, 8.66, 18.308], [-6.807, 5.753, 18.175], [1.531, 3.66, 18.458], [-0.075, 0.728, 18.397], [-4.879, 6.533, 19.467], [-3.152, 9.561, 19.51], [-2.248, 5.307, 19.645], [-3.875, 2.536, 19.601], [-0.98, 3.053, 19.714], [0.538, 5.969, 19.793], [-7.392, 7.331, 20.448], [-5.717, 10.392, 20.426], [1.043, 3.871, 21.098], [-0.575, 0.991, 21.239], [-2.599, 7.275, 21.144], [-4.046, 4.589, 21.271], [-1.163, 4.864, 21.933], [-2.776, 2.101, 21.829], [-5.49, 6.683, 21.986], [-3.849, 9.62, 21.94], [-6.473, 8.9, 22.856], [-7.959, 5.9, 22.946], [1.348, 5.554, 23.321], [-0.207, 2.538, 23.343], [-1.58, 6.931, 23.457], [-3.062, 4.08, 23.53], [-3.956, 7.816, 23.559], [-5.452, 4.868, 23.706]]}}, {"contact_face": "(021)", "contact_strains_percent": [2.7, -5.2], "area_angstrom2": 70.6, "formula": "As24Ga64O96Pd44", "electron_barrier_eV": 0.82, "hole_barrier_eV": 3.36, "interface_energy_J_per_m2": 1.49, "k_mesh": [4, 4, 1], "largest_force_eV_per_angstrom": 0.078, "relaxation_settled": true, "thickest_mixed_layer_angstrom": 0.0, "contact_atoms": 68, "contact_atoms_over_3.6_angstrom_from_the_semiconductors": 53, "structure_from_the_learned_potential": {"lattice_angstrom": [[3.038, 5.808, 0.0], [-9.115, 5.808, 0.0], [2.308, -4.866, 40.473]], "species": ["Pd", "As", "Pd", "As", "Pd", "Pd", "Pd", "Pd", "As", "As", "Pd", "Pd", "Pd", "As", "Pd", "As", "O", "O", "O", "O", "O", "O", "O", "O", "Ga", "Ga", "Ga", "Ga", "Ga", "Ga", "Ga", "Ga", "O", "O", "O", "O", "O", "O", "O", "O", "Ga", "Ga", "Ga", "Ga", "Ga", "Ga", "Ga", "Ga", "O", "O", "O", "O", "O", "O", "O", "O", "O", "O", "O", "O", "O", "O", "O", "O", "Ga", "Ga", "Ga", "Ga", "Ga", "Ga", "Ga", "Ga", "O", "O", "O", "O", "O", "O", "O", "O", "Ga", "Ga", "Ga", "Ga", "Ga", "Ga", "Ga", "Ga", "O", "O", "O", "O", "O", "O", "O", "O", "O", "O", "O", "O", "O", "O", "O", "O", "Ga", "Ga", "Ga", "Ga", "Ga", "Ga", "Ga", "Ga", "O", "O", "O", "O", "O", "O", "O", "O", "Ga", "Ga", "Ga", "Ga", "Ga", "Ga", "Ga", "Ga", "O", "O", "O", "O", "O", "O", "O", "O", "O", "O", "O", "O", "O", "O", "O", "O", "Ga", "Ga", "Ga", "Ga", "Ga", "Ga", "Ga", "Ga", "O", "O", "O", "O", "O", "O", "O", "O", "Ga", "Ga", "Ga", "Ga", "Ga", "Ga", "Ga", "Ga", "O", "O", "O", "O", "O", "O", "O", "O", "Pd", "As", "Pd", "As", "Pd", "Pd", "As", "As", "Pd", "Pd", "Pd", "Pd", "As", "As", "Pd", "Pd", "Pd", "Pd", "As", "As", "Pd", "Pd", "Pd", "Pd", "As", "As", "Pd", "Pd", "Pd", "Pd", "As", "As", "Pd", "Pd", "Pd", "Pd", "As", "As", "Pd", "Pd", "Pd", "Pd", "As", "As", "Pd", "Pd", "Pd", "Pd", "As", "As", "Pd", "Pd"], "cartesian_positions_angstrom": [[-8.82, 5.778, -15.871], [-0.689, 4.03, -15.506], [-7.402, 8.598, -15.693], [0.525, 7.107, -15.35], [-2.195, 6.399, -15.436], [-3.606, 3.629, -15.306], [-4.807, 7.694, -14.908], [-6.204, 5.146, -14.771], [-2.631, 8.587, -14.111], [-3.924, 5.602, -13.823], [1.128, 5.061, -14.131], [-0.532, 1.963, -14.097], [-1.648, 4.516, -13.368], [-8.369, 5.483, -13.492], [-0.624, 7.325, -13.268], [-6.283, 9.02, -13.455], [-1.534, 4.241, -11.053], [-1.493, 7.458, -11.058], [-4.519, 7.468, -11.001], [-1.52, 1.701, -11.005], [-4.56, 4.182, -10.966], [-7.62, 7.47, -10.948], [1.465, 4.225, -10.95], [-4.535, 10.014, -10.928], [-6.082, 8.724, -10.805], [-3.037, 2.955, -10.732], [-3.052, 8.756, -10.725], [0.019, 2.92, -10.714], [-1.513, 5.855, -10.072], [-4.551, 5.845, -10.084], [1.512, 5.864, -10.072], [-7.596, 5.844, -10.037], [-3.026, 5.847, -9.042], [-0.01, 5.886, -9.029], [-6.058, 5.857, -9.026], [-0.017, 0.073, -9.021], [-6.078, 8.717, -8.879], [-3.033, 2.916, -8.848], [-3.02, 8.683, -8.842], [-0.021, 2.937, -8.835], [-4.564, 8.746, -7.834], [1.527, 2.943, -7.828], [-4.55, 2.946, -7.796], [-1.526, 2.944, -7.784], [-3.039, 5.771, -7.053], [-6.075, 5.763, -7.056], [-6.077, 11.565, -7.054], [-0.0, 5.757, -7.048], [-4.555, 10.366, -6.999], [1.518, 4.558, -6.983], [-4.551, 4.564, -6.973], [-1.524, 4.566, -6.966], [-7.595, 7.154, -6.89], [-4.555, 7.154, -6.887], [-1.515, 7.151, -6.879], [-1.525, 1.341, -6.876], [-3.039, 5.967, -5.055], [0.002, 5.964, -5.055], [-6.078, 5.964, -5.061], [0.003, 0.155, -5.061], [-3.038, 8.578, -4.931], [-3.038, 2.77, -4.931], [-6.076, 8.578, -4.931], [0.0, 2.77, -4.931], [-1.519, 7.369, -4.864], [-1.519, 1.561, -4.864], [-4.557, 7.369, -4.864], [-7.596, 7.369, -4.864], [-3.038, 4.38, -4.054], [0.0, 4.38, -4.054], [-6.076, 4.38, -4.054], [-6.076, 10.188, -4.054], [-1.519, 4.423, -3.02], [1.519, 4.423, -3.02], [-4.557, 4.423, -3.02], [-4.557, 10.231, -3.02], [-1.519, 7.234, -2.931], [-1.519, 1.426, -2.931], [-4.557, 7.234, -2.931], [-7.596, 7.234, -2.931], [0.0, 7.276, -1.897], [0.0, 1.469, -1.897], [-3.038, 7.276, -1.897], [-6.076, 7.276, -1.897], [-1.519, 4.288, -1.087], [1.519, 4.288, -1.087], [-4.557, 4.288, -1.087], [-4.557, 10.096, -1.087], [0.0, 3.079, -1.02], [-6.076, 8.886, -1.02], [-3.038, 3.079, -1.02], [-3.038, 8.886, -1.02], [0.0, 5.69, -0.913], [-6.076, 11.498, -0.913], [-3.038, 5.69, -0.913], [-6.076, 5.69, -0.913], [-1.519, 4.504, 0.913], [1.519, 4.504, 0.913], [-4.557, 4.504, 0.913], [-4.557, 10.312, 0.913], [-1.519, 7.116, 1.02], [-1.519, 1.308, 1.02], [-4.557, 7.116, 1.02], [-7.596, 7.116, 1.02], [0.0, 5.907, 1.087], [0.0, 0.099, 1.087], [-3.038, 5.907, 1.087], [-6.076, 5.907, 1.087], [-1.519, 2.918, 1.897], [1.519, 2.918, 1.897], [-4.557, 2.918, 1.897], [-4.557, 8.726, 1.897], [0.0, 2.961, 2.931], [-6.076, 8.769, 2.931], [-3.038, 2.961, 2.931], [-3.038, 8.769, 2.931], [0.0, 5.772, 3.02], [-6.076, 11.58, 3.02], [-3.038, 5.772, 3.02], [-6.076, 5.772, 3.02], [1.519, 5.814, 4.054], [-7.596, 5.814, 4.054], [-1.519, 5.814, 4.054], [-4.557, 5.814, 4.054], [0.0, 2.826, 4.864], [-6.076, 8.634, 4.864], [-3.038, 2.826, 4.864], [-3.038, 8.634, 4.864], [-7.596, 7.424, 4.931], [-4.557, 7.424, 4.931], [-1.519, 1.616, 4.931], [-1.519, 7.424, 4.931], [1.52, 4.228, 5.059], [-4.555, 10.039, 5.062], [-1.522, 4.231, 5.058], [-4.558, 4.232, 5.062], [-0.006, 3.046, 6.88], [-3.035, 3.043, 6.881], [-6.075, 8.848, 6.884], [-3.035, 8.849, 6.891], [-6.087, 11.441, 6.978], [-0.001, 5.63, 6.973], [-6.073, 5.626, 7.0], [-3.034, 5.634, 6.99], [-4.564, 10.243, 7.052], [-4.553, 4.433, 7.052], [-1.519, 4.433, 7.053], [1.516, 4.427, 7.059], [-0.012, 1.446, 7.801], [0.005, 7.248, 7.796], [-6.068, 7.253, 7.82], [-3.038, 7.255, 7.823], [-7.607, 7.298, 8.827], [-1.527, 1.496, 8.856], [-1.503, 7.279, 8.849], [-4.552, 7.259, 8.871], [-4.58, 10.12, 9.018], [1.506, 4.342, 9.038], [-4.533, 4.311, 9.033], [-1.509, 4.319, 9.041], [-6.083, 4.344, 10.027], [-3.022, 4.332, 10.071], [-6.087, 10.158, 10.08], [0.002, 4.346, 10.1], [-7.612, 7.261, 10.711], [-1.49, 1.426, 10.745], [-1.501, 7.258, 10.729], [-4.595, 7.278, 10.781], [-6.11, 5.985, 10.912], [-3.033, 8.501, 10.928], [0.008, 0.18, 10.986], [0.02, 6.009, 10.989], [-6.123, 8.532, 10.999], [-0.016, 2.712, 11.02], [-2.972, 5.946, 11.013], [-3.045, 2.744, 11.1], [-2.315, 5.892, 13.273], [-5.763, 4.119, 13.41], [-3.396, 3.169, 13.391], [-4.544, 7.078, 13.477], [-5.072, 9.326, 14.236], [-6.774, 6.205, 14.271], [0.071, 1.409, 14.29], [1.705, 4.36, 14.32], [0.627, 6.569, 14.351], [-0.71, 3.766, 14.245], [-2.754, 8.092, 15.064], [-4.34, 5.262, 15.184], [-1.622, 5.822, 15.574], [-3.212, 2.92, 15.756], [-7.172, 8.301, 16.031], [-5.746, 11.231, 16.132], [-0.935, 2.028, 16.536], [0.592, 4.846, 16.613], [-6.065, 6.058, 16.839], [-4.534, 8.975, 16.745], [-5.053, 3.732, 17.419], [-3.488, 6.762, 17.448], [-0.591, 7.133, 17.741], [-2.14, 4.316, 17.6], [2.232, 5.794, 18.37], [0.771, 2.866, 18.277], [-7.486, 4.91, 18.574], [-5.908, 7.887, 18.561], [-1.366, 2.132, 19.401], [0.078, 4.929, 19.43], [-3.727, 3.244, 19.537], [-2.26, 6.087, 19.543], [-4.912, 5.519, 19.695], [-3.312, 8.444, 19.749], [-7.932, 7.094, 20.413], [-6.464, 9.959, 20.425], [-7.052, 4.741, 21.115], [-5.52, 7.637, 21.135], [-0.538, 7.108, 21.13], [-1.992, 4.113, 21.261], [-4.835, 3.739, 21.914], [-3.323, 6.55, 21.821], [-0.62, 2.025, 22.015], [0.773, 4.886, 21.894], [-5.689, 11.388, 22.795], [-7.286, 8.545, 22.851], [-4.428, 8.905, 23.146], [-5.91, 6.101, 23.224], [-1.474, 7.538, 23.492], [-3.057, 4.596, 23.522], [0.883, 6.662, 23.533], [-0.616, 3.907, 23.714]]}, "structure_relaxed_in_r2scan": {"lattice_angstrom": [[3.038, 5.808, 0.0], [-9.115, 5.808, 0.0], [2.365, -4.929, 40.592]], "species": ["Pd", "As", "Pd", "As", "Pd", "Pd", "Pd", "Pd", "As", "As", "Pd", "Pd", "Pd", "As", "Pd", "As", "O", "O", "O", "O", "O", "O", "O", "O", "Ga", "Ga", "Ga", "Ga", "Ga", "Ga", "Ga", "Ga", "O", "O", "O", "O", "O", "O", "O", "O", "Ga", "Ga", "Ga", "Ga", "Ga", "Ga", "Ga", "Ga", "O", "O", "O", "O", "O", "O", "O", "O", "O", "O", "O", "O", "O", "O", "O", "O", "Ga", "Ga", "Ga", "Ga", "Ga", "Ga", "Ga", "Ga", "O", "O", "O", "O", "O", "O", "O", "O", "Ga", "Ga", "Ga", "Ga", "Ga", "Ga", "Ga", "Ga", "O", "O", "O", "O", "O", "O", "O", "O", "O", "O", "O", "O", "O", "O", "O", "O", "Ga", "Ga", "Ga", "Ga", "Ga", "Ga", "Ga", "Ga", "O", "O", "O", "O", "O", "O", "O", "O", "Ga", "Ga", "Ga", "Ga", "Ga", "Ga", "Ga", "Ga", "O", "O", "O", "O", "O", "O", "O", "O", "O", "O", "O", "O", "O", "O", "O", "O", "Ga", "Ga", "Ga", "Ga", "Ga", "Ga", "Ga", "Ga", "O", "O", "O", "O", "O", "O", "O", "O", "Ga", "Ga", "Ga", "Ga", "Ga", "Ga", "Ga", "Ga", "O", "O", "O", "O", "O", "O", "O", "O", "Pd", "As", "Pd", "As", "Pd", "Pd", "As", "As", "Pd", "Pd", "Pd", "Pd", "As", "As", "Pd", "Pd", "Pd", "Pd", "As", "As", "Pd", "Pd", "Pd", "Pd", "As", "As", "Pd", "Pd", "Pd", "Pd", "As", "As", "Pd", "Pd", "Pd", "Pd", "As", "As", "Pd", "Pd", "Pd", "Pd", "As", "As", "Pd", "Pd", "Pd", "Pd", "As", "As", "Pd", "Pd"], "cartesian_positions_angstrom": [[-8.753, 5.83, -15.919], [-0.704, 4.141, -15.514], [-7.325, 8.67, -15.764], [0.644, 7.183, -15.383], [-2.23, 6.412, -15.447], [-3.66, 3.656, -15.35], [-4.803, 7.679, -14.89], [-6.158, 5.132, -14.839], [-2.605, 8.577, -14.12], [-3.903, 5.606, -13.822], [1.2, 5.097, -14.151], [-0.389, 2.008, -14.102], [-1.673, 4.542, -13.374], [-8.308, 5.484, -13.561], [-0.578, 7.367, -13.334], [-6.288, 9.042, -13.47], [-1.534, 4.234, -11.01], [-1.492, 7.455, -11.028], [-4.517, 7.465, -10.955], [-1.522, 1.701, -10.949], [-4.56, 4.182, -10.921], [-7.628, 7.47, -10.91], [1.456, 4.224, -10.91], [-4.526, 10.005, -10.882], [-6.081, 8.723, -10.831], [-3.04, 2.948, -10.732], [-3.046, 8.746, -10.722], [0.012, 2.923, -10.706], [-1.517, 5.854, -10.059], [-4.553, 5.842, -10.061], [1.507, 5.861, -10.053], [-7.598, 5.841, -10.028], [-3.027, 5.846, -9.009], [-0.016, 5.882, -8.997], [-6.063, 5.858, -8.997], [-0.017, 0.066, -8.994], [-6.08, 8.717, -8.878], [-3.035, 2.92, -8.829], [-3.019, 8.686, -8.824], [-0.023, 2.937, -8.813], [-4.569, 8.747, -7.844], [1.53, 2.943, -7.836], [-4.551, 2.949, -7.793], [-1.529, 2.945, -7.781], [-3.04, 5.77, -7.05], [-6.078, 5.761, -7.052], [-6.076, 11.561, -7.052], [-0.001, 5.752, -7.046], [-4.557, 10.358, -6.974], [1.518, 4.552, -6.96], [-4.553, 4.562, -6.945], [-1.527, 4.561, -6.935], [-7.595, 7.155, -6.872], [-4.558, 7.156, -6.87], [-1.516, 7.152, -6.858], [-1.525, 1.339, -6.857], [-3.042, 5.973, -5.034], [0.001, 5.969, -5.035], [-6.08, 5.97, -5.039], [0.003, 0.16, -5.041], [-3.038, 8.578, -4.931], [-3.038, 2.77, -4.931], [-6.076, 8.578, -4.931], [0.0, 2.77, -4.931], [-1.519, 7.369, -4.864], [-1.519, 1.561, -4.864], [-4.557, 7.369, -4.864], [-7.596, 7.369, -4.864], [-3.038, 4.38, -4.054], [0.0, 4.38, -4.054], [-6.076, 4.38, -4.054], [-6.076, 10.188, -4.054], [-1.519, 4.423, -3.02], [1.519, 4.423, -3.02], [-4.557, 4.423, -3.02], [-4.557, 10.231, -3.02], [-1.519, 7.234, -2.931], [-1.519, 1.426, -2.931], [-4.557, 7.234, -2.931], [-7.596, 7.234, -2.931], [0.0, 7.276, -1.897], [0.0, 1.469, -1.897], [-3.038, 7.276, -1.897], [-6.076, 7.276, -1.897], [-1.519, 4.288, -1.087], [1.519, 4.288, -1.087], [-4.557, 4.288, -1.087], [-4.557, 10.096, -1.087], [0.0, 3.079, -1.02], [-6.076, 8.886, -1.02], [-3.038, 3.079, -1.02], [-3.038, 8.886, -1.02], [0.0, 5.69, -0.913], [-6.076, 11.498, -0.913], [-3.038, 5.69, -0.913], [-6.076, 5.69, -0.913], [-1.519, 4.504, 0.913], [1.519, 4.504, 0.913], [-4.557, 4.504, 0.913], [-4.557, 10.312, 0.913], [-1.519, 7.116, 1.02], [-1.519, 1.308, 1.02], [-4.557, 7.116, 1.02], [-7.596, 7.116, 1.02], [0.0, 5.907, 1.087], [0.0, 0.099, 1.087], [-3.038, 5.907, 1.087], [-6.076, 5.907, 1.087], [-1.519, 2.918, 1.897], [1.519, 2.918, 1.897], [-4.557, 2.918, 1.897], [-4.557, 8.726, 1.897], [0.0, 2.961, 2.931], [-6.076, 8.769, 2.931], [-3.038, 2.961, 2.931], [-3.038, 8.769, 2.931], [0.0, 5.772, 3.02], [-6.076, 11.58, 3.02], [-3.038, 5.772, 3.02], [-6.076, 5.772, 3.02], [1.519, 5.814, 4.054], [-7.596, 5.814, 4.054], [-1.519, 5.814, 4.054], [-4.557, 5.814, 4.054], [0.0, 2.826, 4.864], [-6.076, 8.634, 4.864], [-3.038, 2.826, 4.864], [-3.038, 8.634, 4.864], [-7.596, 7.424, 4.931], [-4.557, 7.424, 4.931], [-1.519, 1.616, 4.931], [-1.519, 7.424, 4.931], [1.524, 4.221, 5.035], [-4.55, 10.033, 5.04], [-1.522, 4.225, 5.035], [-4.558, 4.226, 5.041], [-0.004, 3.046, 6.854], [-3.033, 3.044, 6.859], [-6.067, 8.842, 6.866], [-3.032, 8.845, 6.874], [-6.08, 11.441, 6.94], [0.005, 5.633, 6.937], [-6.064, 5.632, 6.976], [-3.03, 5.644, 6.966], [-4.554, 10.242, 7.048], [-4.546, 4.436, 7.053], [-1.516, 4.438, 7.05], [1.523, 4.426, 7.05], [-0.008, 1.441, 7.784], [0.006, 7.244, 7.786], [-6.052, 7.249, 7.834], [-3.039, 7.254, 7.84], [-7.606, 7.296, 8.796], [-1.523, 1.493, 8.822], [-1.494, 7.272, 8.833], [-4.545, 7.254, 8.883], [-4.57, 10.12, 8.986], [1.512, 4.347, 8.996], [-4.521, 4.318, 9.011], [-1.505, 4.321, 9.007], [-6.075, 4.339, 10.014], [-3.011, 4.324, 10.066], [-6.082, 10.157, 10.053], [0.01, 4.347, 10.073], [-7.608, 7.263, 10.689], [-1.491, 1.433, 10.726], [-1.493, 7.247, 10.73], [-4.585, 7.272, 10.826], [-6.118, 5.99, 10.852], [-3.007, 8.495, 10.882], [0.007, 0.188, 10.918], [0.032, 6.008, 10.931], [-6.127, 8.534, 10.943], [-0.01, 2.709, 10.96], [-2.942, 5.928, 11.005], [-3.033, 2.734, 11.075], [-2.369, 5.847, 13.326], [-5.814, 4.15, 13.387], [-3.438, 3.255, 13.451], [-4.559, 7.099, 13.459], [-5.102, 9.292, 14.338], [-6.828, 6.243, 14.182], [-0.091, 1.395, 14.195], [1.728, 4.496, 14.243], [0.412, 6.568, 14.322], [-0.668, 3.799, 14.406], [-2.7, 8.138, 15.066], [-4.439, 5.29, 15.217], [-1.801, 5.778, 15.658], [-3.349, 2.93, 15.844], [-7.499, 8.347, 15.819], [-5.763, 11.305, 16.068], [-1.176, 1.962, 16.553], [0.52, 5.051, 16.707], [-6.282, 6.119, 16.722], [-4.441, 8.989, 16.793], [-5.098, 3.84, 17.514], [-3.398, 6.756, 17.463], [-0.555, 7.321, 18.098], [-2.187, 4.26, 17.891], [2.218, 5.779, 18.415], [0.636, 2.954, 18.143], [-7.564, 4.979, 18.541], [-6.037, 7.942, 18.288], [-1.207, 2.101, 19.497], [0.138, 4.945, 19.547], [-3.848, 3.419, 19.686], [-2.203, 6.149, 19.638], [-5.085, 5.716, 19.772], [-3.602, 8.441, 19.786], [-7.753, 7.193, 20.449], [-6.447, 9.81, 20.435], [-7.12, 4.797, 21.08], [-5.482, 7.675, 21.331], [-0.436, 7.236, 21.164], [-2.031, 4.082, 21.281], [-4.949, 3.814, 21.953], [-3.263, 6.592, 21.883], [-0.562, 1.99, 21.99], [0.845, 4.853, 21.976], [-5.657, 11.393, 22.844], [-7.235, 8.564, 22.993], [-4.395, 8.924, 23.385], [-5.839, 6.15, 23.408], [-1.421, 7.56, 23.494], [-3.006, 4.604, 23.547], [0.942, 6.672, 23.572], [-0.624, 3.795, 23.722]]}}], "notes_on_the_results": {"notes": ["the search could add or remove atoms at the chemical potentials given, as if from a reservoir, and the interface energy includes what that gained; had the two crystals been their only source, with pure elements left over, the same cells would give 1.62 J/m², or less if those elements reacted in turn", "the valence edge is the highest level on the k-mesh, without spin–orbit coupling, so the gap and the hole barrier may be a little over this method's converged values"]}, "run_times": ["structure search with the learned potential PET-MAD, 2 runs (228 atoms): 995 to 1,009 s each on 16 vCPUs (AMD EPYC).", "r²SCAN relaxation, 2 runs (228 atoms): 836 to 1,970 s each on 16 vCPUs (Intel Xeon).", "r²SCAN single point (228 atoms): 734 s on 60 vCPUs (Intel Xeon).", "r²SCAN single point (228 atoms): 357 s on 60 vCPUs (Intel Xeon)."]}